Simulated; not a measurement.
{"series": "A molecule breaks one of a surface atom's bonds (the etchant: Cl₂; the proton's relay: none; the surface: Si₀.₅Ge₀.₅(100)-(2×1), with one H on each dimer atom; the site: 6; the atom's end groups: H; the atom's bonds to the solid: 3; the kind of bond: one to the solid)", "what_changes": "the bond", "about": "These values are gathered from the members' own records, and the series may have further members that aren't given here. A pair of members is compared in the methods that have both. The methods disagree on it if two put it in opposite orders, each by more than any stated margin, and it's otherwise too close to tell if one is within that margin. Signs are counted likewise. A percentage is null where the mean size is within the margin. Agreement between methods doesn't show that they're right.", "quantities": [{"quantity": "the adsorption energy, in eV", "methods_and_checks": [{"for": ["to *GeH (a dimer bond)"], "about": "Plane-wave PAW DFT on slabs in VASP 6.6.1, with no zero-point terms. A learned potential proposed the structures, r²SCAN+rVV10 converged them, and any other method is a single point on those. Where 17 saddles from the same search were set against experiments, mostly for small molecules on silicon and metals, r²SCAN+rVV10's energy from the gas was off by 0.38 eV on average (70% of their mean size), and too low in 16. Against seven measured activation energies of eliminations from silanes, halodisilanes and germanes in the gas, r²SCAN+rVV10 with zero-point terms was off by 0.18 eV on average (8%), and missed our mark on the changes between like reactions (0.28 eV off, or about 100% of their mean size). On those molecules ωB97M-V (7%) and CCSD(T) (5%) met our marks. The highest step of one atom's removal didn't predict the measured activation energies of eight whole etches of Si and SiO₂, and missed our mark. Three of those, all by halogens or their atoms, had a stage for which no path to a stable product was found, and the other five were off by 0.8 eV on average (about 80%). These checks, and any counts of repeated searches, are from calculations in our DFT code, another code. The quickest 26 of 28 steps that were searched afresh in both codes had the same sort of outcome, though in one a search found only a part of the path. Their r²SCAN+rVV10 barriers and other energies differed by a mean 0.018 eV (under 2%), and by at most 0.05 eV but for two reaction energies (0.13 and 0.28 eV), whose searches probably found different products. The other 2 weren't compared. RPBE has no dispersion term, so can put a state that dispersion binds, as it does a large adsorbed molecule, far too high. The methods' agreement is therefore also counted without it. A value “on a cluster” is a hybrid's on the slab, corrected to the named method on a cluster that is cut from it, and so isn't independent of that hybrid's."}, {"for": ["to *Si (a back bond)"], "about": "Plane-wave PAW DFT on slabs in VASP 6.6.1, with no zero-point terms. A learned potential proposed the structures, r²SCAN+rVV10 converged them, and any other method is a single point on those. Where 17 saddles from the same search were set against experiments, mostly for small molecules on silicon and metals, r²SCAN+rVV10's energy from the gas was off by 0.38 eV on average (70% of their mean size), and too low in 16. Against seven measured activation energies of eliminations from silanes, halodisilanes and germanes in the gas, r²SCAN+rVV10 with zero-point terms was off by 0.18 eV on average (8%), and missed our mark on the changes between like reactions (0.28 eV off, or about 100% of their mean size). On those molecules ωB97M-V (7%) and CCSD(T) (5%) met our marks. The highest step of one atom's removal didn't predict the measured activation energies of eight whole etches of Si and SiO₂, and missed our mark. Three of those, all by halogens or their atoms, had a stage for which no path to a stable product was found, and the other five were off by 0.8 eV on average (about 80%). These checks, and any counts of repeated searches, are from calculations in our DFT code, another code. The quickest 26 of 28 steps that were searched afresh in both codes had the same sort of outcome, though in one a search found only a part of the path. Their r²SCAN+rVV10 barriers and other energies differed by a mean 0.018 eV (under 2%), and by at most 0.05 eV but for two reaction energies (0.13 and 0.28 eV), whose searches probably found different products. The other 2 weren't compared. RPBE has no dispersion term, so can put a state that dispersion binds, as it does a large adsorbed molecule, far too high. The methods' agreement is therefore also counted without it."}], "members": [{"member": "to *GeH (a dimer bond)", "note": "Its own record lists a doubt. A search for the etchant's first reaction there has a record of its own.", "r²SCAN+rVV10": -0.3, "HSE06-D3(BJ)": -0.3, "rev-vdW-DF2": -0.36, "RPBE": 0.07}, {"member": "to *Si (a back bond)", "note": "Its own record lists a doubt. A search for the etchant's first reaction there has a record of its own.", "r²SCAN+rVV10": -0.3, "HSE06-D3(BJ)": -0.3, "rev-vdW-DF2": -0.36, "RPBE": 0.07}], "agreement": {"margin": 0.03, "all methods but RPBE": {"on_each_member's_sign": {"agree": 2, "disagree": 0}, "on_each_pair's_order": {"agree": 0, "disagree": 0, "too_close_to_tell": 1}}, "all methods": {"on_each_member's_sign": {"agree": 0, "disagree": 2}, "on_each_pair's_order": {"agree": 0, "disagree": 0, "too_close_to_tell": 1}}, "HSE06-D3(BJ) against r²SCAN+rVV10": {"on_each_member's_sign": {"agree": 2, "disagree": 0}, "on_each_pair's_order": {"agree": 0, "disagree": 0, "too_close_to_tell": 1}, "mean_difference": 0.0, "mean_absolute_difference_as_percent_of_the_mean_size": 0.0, "mean_absolute_difference_in_changes_between_members_as_percent_of_their_mean_size": null}, "rev-vdW-DF2 against r²SCAN+rVV10": {"on_each_member's_sign": {"agree": 2, "disagree": 0}, "on_each_pair's_order": {"agree": 0, "disagree": 0, "too_close_to_tell": 1}, "mean_difference": -0.06, "mean_absolute_difference_as_percent_of_the_mean_size": 20.0, "mean_absolute_difference_in_changes_between_members_as_percent_of_their_mean_size": null}, "RPBE against r²SCAN+rVV10": {"on_each_member's_sign": {"agree": 0, "disagree": 2}, "on_each_pair's_order": {"agree": 0, "disagree": 0, "too_close_to_tell": 1}, "mean_difference": 0.37, "mean_absolute_difference_as_percent_of_the_mean_size": 123.3, "mean_absolute_difference_in_changes_between_members_as_percent_of_their_mean_size": null}}}, {"quantity": "the reaction energy, in eV", "methods_and_checks": [{"for": ["to *GeH (a dimer bond)"], "about": "Plane-wave PAW DFT on slabs in VASP 6.6.1, with no zero-point terms. A learned potential proposed the structures, r²SCAN+rVV10 converged them, and any other method is a single point on those. Where 17 saddles from the same search were set against experiments, mostly for small molecules on silicon and metals, r²SCAN+rVV10's energy from the gas was off by 0.38 eV on average (70% of their mean size), and too low in 16. Against seven measured activation energies of eliminations from silanes, halodisilanes and germanes in the gas, r²SCAN+rVV10 with zero-point terms was off by 0.18 eV on average (8%), and missed our mark on the changes between like reactions (0.28 eV off, or about 100% of their mean size). On those molecules ωB97M-V (7%) and CCSD(T) (5%) met our marks. The highest step of one atom's removal didn't predict the measured activation energies of eight whole etches of Si and SiO₂, and missed our mark. Three of those, all by halogens or their atoms, had a stage for which no path to a stable product was found, and the other five were off by 0.8 eV on average (about 80%). These checks, and any counts of repeated searches, are from calculations in our DFT code, another code. The quickest 26 of 28 steps that were searched afresh in both codes had the same sort of outcome, though in one a search found only a part of the path. Their r²SCAN+rVV10 barriers and other energies differed by a mean 0.018 eV (under 2%), and by at most 0.05 eV but for two reaction energies (0.13 and 0.28 eV), whose searches probably found different products. The other 2 weren't compared. RPBE has no dispersion term, so can put a state that dispersion binds, as it does a large adsorbed molecule, far too high. The methods' agreement is therefore also counted without it. A value “on a cluster” is a hybrid's on the slab, corrected to the named method on a cluster that is cut from it, and so isn't independent of that hybrid's."}, {"for": ["to *Si (a back bond)"], "about": "Plane-wave PAW DFT on slabs in VASP 6.6.1, with no zero-point terms. A learned potential proposed the structures, r²SCAN+rVV10 converged them, and any other method is a single point on those. Where 17 saddles from the same search were set against experiments, mostly for small molecules on silicon and metals, r²SCAN+rVV10's energy from the gas was off by 0.38 eV on average (70% of their mean size), and too low in 16. Against seven measured activation energies of eliminations from silanes, halodisilanes and germanes in the gas, r²SCAN+rVV10 with zero-point terms was off by 0.18 eV on average (8%), and missed our mark on the changes between like reactions (0.28 eV off, or about 100% of their mean size). On those molecules ωB97M-V (7%) and CCSD(T) (5%) met our marks. The highest step of one atom's removal didn't predict the measured activation energies of eight whole etches of Si and SiO₂, and missed our mark. Three of those, all by halogens or their atoms, had a stage for which no path to a stable product was found, and the other five were off by 0.8 eV on average (about 80%). These checks, and any counts of repeated searches, are from calculations in our DFT code, another code. The quickest 26 of 28 steps that were searched afresh in both codes had the same sort of outcome, though in one a search found only a part of the path. Their r²SCAN+rVV10 barriers and other energies differed by a mean 0.018 eV (under 2%), and by at most 0.05 eV but for two reaction energies (0.13 and 0.28 eV), whose searches probably found different products. The other 2 weren't compared. RPBE has no dispersion term, so can put a state that dispersion binds, as it does a large adsorbed molecule, far too high. The methods' agreement is therefore also counted without it."}], "members": [{"member": "to *GeH (a dimer bond)", "note": "Its own record lists a doubt. A search for the etchant's first reaction there has a record of its own. It's to the lowest product found. The path's own is -3.25 eV in r²SCAN+rVV10.", "r²SCAN+rVV10": -3.44, "HSE06-D3(BJ)": -3.43, "rev-vdW-DF2": -3.2, "RPBE": -2.57}, {"member": "to *Si (a back bond)", "note": "Its own record lists a doubt. A search for the etchant's first reaction there has a record of its own.", "r²SCAN+rVV10": -2.27, "HSE06-D3(BJ)": -2.22, "rev-vdW-DF2": -2.14, "RPBE": -1.37}], "agreement": {"margin": 0.03, "all methods but RPBE": {"on_each_member's_sign": {"agree": 2, "disagree": 0}, "on_each_pair's_order": {"agree": 1, "disagree": 0}}, "all methods": {"on_each_member's_sign": {"agree": 2, "disagree": 0}, "on_each_pair's_order": {"agree": 1, "disagree": 0}}, "HSE06-D3(BJ) against r²SCAN+rVV10": {"on_each_member's_sign": {"agree": 2, "disagree": 0}, "on_each_pair's_order": {"agree": 1, "disagree": 0}, "mean_difference": 0.03, "mean_absolute_difference_as_percent_of_the_mean_size": 1.1, "mean_absolute_difference_in_changes_between_members_as_percent_of_their_mean_size": 3.4}, "rev-vdW-DF2 against r²SCAN+rVV10": {"on_each_member's_sign": {"agree": 2, "disagree": 0}, "on_each_pair's_order": {"agree": 1, "disagree": 0}, "mean_difference": 0.185, "mean_absolute_difference_as_percent_of_the_mean_size": 6.5, "mean_absolute_difference_in_changes_between_members_as_percent_of_their_mean_size": 9.4}, "RPBE against r²SCAN+rVV10": {"on_each_member's_sign": {"agree": 2, "disagree": 0}, "on_each_pair's_order": {"agree": 1, "disagree": 0}, "mean_difference": 0.885, "mean_absolute_difference_as_percent_of_the_mean_size": 31.0, "mean_absolute_difference_in_changes_between_members_as_percent_of_their_mean_size": 2.6}}}]}